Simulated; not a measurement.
{"formula": "Ru2NbSn", "space_group": "I4/mmm", "property": "Bader charges", "method": {"name": "r²SCAN, with Bader's analysis of the density", "program": "our DFT code", "known_error": "In our tests on over 100 crystals, our DFT code's and VASP's mean charges of an element differed by 0.01 e in the median, and by about 0.3 e at most, in perchlorates, where our DFT code's match a calculation with all the electrons."}, "notes": ["A Bader charge is not an oxidation state: in a salt it's usually smaller, and in an alloy it also counts how the atoms share the space.", "Our own script averages the atoms' charges, and gives any maximum of the density on a bond between two like atoms of a non-metal or metalloid to those atoms.", "Electrons between the atoms, as in an electride, count as an atom's unless the density has a maximum there.", "The values leave out spin–orbit coupling."], "structure": {"cell": {"a": 4.299, "c": 6.94}, "sites": [["Ru", "4d", 0, 0.5, 0.25], ["Nb", "2a", 0, 0, 0], ["Sn", "2b", 0, 0, 0.5]], "relaxed_in": "r²SCAN", "starting_structure": "a calculated one from the Open Quantum Materials Database"}, "values": {"mean_charges_e": {"Ru": -0.84, "Nb": 1.29, "Sn": 0.38}, "mean_basin_volumes_Å3": {"Ru": 17.6, "Nb": 13.1, "Sn": 15.9}}, "ground_state": {"method": "r²SCAN", "program": "our DFT code", "energy_above_hull_meV_per_atom": 21, "magnetic_order": "none"}, "run_times": {"this_property": ["Our DFT code, r²SCAN single point with Bader charges (4 atoms, 3,456 k-points): 20 s on 4 vCPUs (AMD EPYC)."]}}